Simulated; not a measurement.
{"formula": "Rb2SnCl6", "space_group": "Fm-3m", "property": "relaxed structure and formation energy", "method": {"name": "r²SCAN+rVV10", "program": "dft", "known_error": "On compounds with a large volume per atom in our tests, it missed measured formation enthalpies by 0.06 eV per atom and volumes by 1.7% on average. Its competing phases and elements may have used one too. Put on one zero, their energies agreed within 0.13 meV per atom in nine of ten, but about one magnetic run in fifty ended in another state."}, "notes": ["A learned potential took the relaxation's first steps, and DFT finished it. No distortion of lower symmetry was looked for, except any that an order of spins or orbitals brings, so the crystal may be unstable against one.", "The values with spin–orbit coupling rest on a further run, with no atom moved. All the others leave it out.", "The hull is built from a list of measured and predicted phases of these elements, in the same method. Most of those were relaxed by a learned potential and then loosely by DFT, which in a few left the potential's cell as it was.", "The formation energy is relative to bcc Rb, grey Sn and Cl₂ molecules.", "The gap of a halide in r²SCAN+rVV10 is typically 25 to 35% too narrow, by our tests."], "values": {"formation_energy_eV_per_atom": -1.834, "energy_above_hull_meV_per_atom": 0, "cohesive_energy_eV_per_atom": 3.28, "band_gap_eV": 2.93, "gap_is_direct": true, "least_direct_gap_eV": 2.93, "density_g_per_cm3": 3.32, "volume_Å3_per_atom": 27.93, "magnetic_order": "none", "formation_energy_with_spin_orbit_eV_per_atom": -1.832, "band_gap_with_spin_orbit_eV": 2.91, "least_direct_gap_with_spin_orbit_eV": 2.91, "dimensions_of_bonding": 3, "is_polar": false, "nearest_neighbours_Å": {"Sn–Cl": 2.44, "Rb–Cl": 3.54}, "neighbours": {"Rb": "12 Cl at 3.54 Å [RbCl₁₂ cuboctahedron]", "Sn": "6 Cl at 2.44 Å [SnCl₆ octahedron]", "Cl": "1 Sn at 2.44 Å and 4 Rb at 3.54 Å"}, "lowest_mixture_of_other_formulas": [{"formula": "SnCl4", "space_group": "P2_1/c", "share_of_atoms": 0.556, "formation_energy_eV_per_atom": -1.183, "structure_is_from": "the Materials Project"}, {"formula": "RbCl", "space_group": "Pm-3m", "share_of_atoms": 0.444, "formation_energy_eV_per_atom": -2.282, "structure_is_from": "the Materials Project"}], "energy_above_that_mixture_meV_per_atom": -163}, "measured": ["Measured at an unlisted temperature: a = 10.137 Å (Zeitschrift für Naturforschung B 42, 1273, 1987; COD 7222861). The relaxed volume is 3.5% smaller. In the measured cell, the relaxed fractional coordinates put every atom within 0.04 Å of its measured place.", "The measured enthalpy of formation is −1.761 eV per atom, at 298 K, from thermochemical measurements, taken here to be of the form with space group Fm-3m (Webster and Collins, Journal of the Chemical Society, Dalton Transactions, 1973).", "The measured standard entropy is 41.96 J/(K·mol of atoms), at 298.15 K (assessed by Parker et al., Journal of Physical and Chemical Reference Data, 1987).", "The measured highest Raman-active phonon that isn't an LO mode is 318 cm⁻¹, at room temperature, by Raman spectroscopy, on small crystals (Nunes, thesis, 2025).", "The measured refractive index is 1.665, on a powder (Swanson et al., NBS Circular 539, 1956).", "A measured enthalpy of formation is usually for about 298 K, and from the elements in their standard states. It includes zero-point motion and the heat that the compound and its elements take up from 0 K, which a calculated formation energy leaves out.", "Measured: formation enthalpy -1529 kJ/mol (powder, 298 K, solution calorimetry).", "Measured: formation enthalpy -1529 kJ/mol (single crystal, 298 K).", "Measured: optical gap 4.42 eV (powder, diffuse reflectance).", "Measured: volume 28.94 Å³/atom (diffraction)."], "structure": {"cell": {"a": 10.018}, "sites": [["Rb", "8c", 0.25, 0.25, 0.25], ["Sn", "4a", 0, 0, 0], ["Cl", "24e", 0.2438, 0, 0]], "relaxed_in": "r²SCAN+rVV10", "before_relaxation": {"source": "a measured one from the Crystallography Open Database", "space_group": "Fm-3m", "cell": {"a": 10.137}, "sites": [["Rb", "8c", 0.25, 0.25, 0.25], ["Sn", "4a", 0, 0, 0], ["Cl", "24e", 0.2399, 0, 0]]}}, "notes_on_the_results": {"notes": ["The RbCl in the mixture lies 5 meV per atom below its usual form, which is in space group Fm-3m (COD 9009736).", "Another structure of this formula, one built by analogy with a form of K₂SnCl₆, in space group P4/mnc, is level with the crystal, and has nearly the same volume.", "The relaxed crystal is itself among the listed phases, one from the Materials Project, and the Materials Project or the COD lists a sample in its space group.", "No moments survive from a start with parallel spins.", "The band gap is direct, at Γ."]}, "run_times": {"relaxation_and_ground_state": ["r²SCAN+rVV10 single point, 3 runs (9 atoms): from 5 s (3×3×3 k-mesh) to 9 s (4×4×4 k-mesh, spin-polarised) on 4 vCPUs (AMD EPYC), summing to 22 s.", "r²SCAN+rVV10 relaxation (9 atoms, 4×4×4 k-mesh, 5 steps): 16 s on 4 vCPUs (AMD EPYC).", "r²SCAN+rVV10 single point with band energies, 2 runs (9 atoms, 4×4×4 k-mesh): 6 s (bands at 2 k-points) and 8 s (bands at 20 k-points) on 4 vCPUs (AMD EPYC).", "r²SCAN+rVV10+SOC single point with band energies (9 atoms, 3×3×3 k-mesh, bands at 7 k-points): 14 s on 4 vCPUs (AMD EPYC).", "Together these used 4.4 vCPU-minutes."]}}